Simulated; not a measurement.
{"material": "amorphous SiO₂/largely crystalline HfO₂ with an oxide layer of Sm, at 10.9×10¹⁴ cations/cm²", "family": "thinner and thicker dipole layers between amorphous silica and largely crystalline hafnia", "design": {"dopant": "Sm", "codopant": null, "share": 50, "cations": 12}, "added_cations_1e14_per_cm2": {"Sm": 10.88}, "method": "Learned potentials made this structure. NEP89 quenched the two films, and PET-MAD relaxed them, and then, with every mass set to 25 u, melted the middle of the stack at 5000 K, held it at 3200 K for 4.5 ps, cooled it to 1400 K in 9 ps and then to 100 K, and relaxed it. r²SCAN in our DFT code at 500 eV (PAW, Γ point, dipole correction) then relaxed it for up to 12 steps, towards 0.12 eV/Å. Atoms tagged 0 stayed where the potentials put them, and those tagged 2 moved as one body. The undoped stacks' and crystalline oxides' values were calculated beforehand in our DFT code, with the same PAW files. A threshold shift is the vacuum step of a blank, which is the same stack with a layer of HfO₂, less this stack's. The learned potential is poor for open 4f shells, so it melted Y in place of Sm, and only the DFT relaxation tells the two apart. There Sm is trivalent, with its 4f electrons held in the core, so their levels are left out of the gap. The blank's layer has as many cations as this one. What HSE06 adds to the blank is taken from a blank with eight. No cell was tested for whether bonds still join the silica to the hafnia.", "check_against_measurements": "At this dose the method failed its check. With La, Al and Y, mean shifts from the blank were 0.37 V off, where predicting no shift gives 0.29, though the three came out in the measured order. From the stack with no layer, which wasn't the check's zero, they were 0.20 V off. The measured values were interpolated or scaled from other doses, and the other elements and quantities are unchecked at this one. No measured shift was compared for Sm.", "limits": "There is no silicon channel, gate metal or fixed charge, and the layer was put at the interface by hand. The potentials have no explicit long-range electrostatics. PET-MAD's energies favour large dipoles more than r²SCAN's do, so it probably exaggerates differences between layers. The slab's free faces can set its gap. The melt's height is fixed by an assumed volume for each oxide, which the added thickness mostly repeats.", "note": "This is one small glass. Its step scatters from glass to glass by 0.6 to 1.2 V, depending on the layer, so only the mean of many is a prediction. A state's shares are as our DFT code divides it among the atoms, and another division would give other shares.", "caution": "Some of these results are doubtful; see the notes after them.", "zero_of_the_shifts": "The blank only adds HfO₂ to HfO₂, which should shift nothing, yet its vacuum step lies 0.41 ± 0.05 V from that of the stack with no layer, for an unknown cause. So the zero of these shifts is unsure by about that much, and those from the blank were mostly more negative than the measured ones.", "threshold_shift_of_all_cells_V": {"mean": -0.687, "standard_error": 0.083, "cells": 125, "mean_from_the_stack_with_no_layer": -0.275}, "r2SCAN": {"vacuum_step_hafnia_less_silica_eV": -1.616, "slab_gap_eV": 3.927, "highest_filled_state_shares": {"Si": 0.03, "O": 0.95, "Hf": 0.0, "Sm": 0.01}, "lowest_empty_state_shares": {"Si": 0.01, "O": 0.52, "Hf": 0.06, "Sm": 0.41}, "threshold_shift_V": 0.301, "largest_force_left_eV_per_angstrom": 0.406, "dopants": {"Sm": {"effective_coordination_number": 5.52, "oxygen_bond_angstrom": 2.33, "share_of_its_oxygens_on_Si": 0.3, "share_of_its_oxygens_on_Hf": 0.59}}, "Si_O_Si_bridges": 43, "oxygens_on_one_Si": 10, "O_O_bonds": 0}, "structure_from_the_learned_potentials": {"cell_angstrom": [10.5, 10.5, 31.0], "elements": "Si Si Si Si O Si O O O O O O O O Si O Si O O O O Si Si O Si O Si Si O Si O Si O O Si O O Si Si O Si O O O Si O Si O O O O O O O O Si O O O Si O O O O O O Si O O O Si O O O O Hf Hf Hf O O Hf O Hf O Hf O O Hf O O Hf Hf O O Hf Hf O O Hf Hf O O O O Hf O O Hf O Hf O O Hf O O O O O O O Hf O O O O Hf Hf O O O O O Hf Hf O O O O O O O O Hf Hf O O Sm O Sm Sm Sm O O Sm O O Sm O O O Sm O Sm O Sm O Sm O Sm Sm O O O O", "tags": "101101010100101010011001100100000010100100011100110111110010110101011110122222222111122111122121111111221112212121212212111211212211122212122222111111111111111111111111111111", "positions_angstrom": [[6.024, 7.726, 12.867], [0.029, 0.477, 6.481], [3.344, 0.127, 12.049], [1.321, 1.116, 10.108], [0.359, 4.674, 5.842], [5.97, 1.861, 11.788], [9.82, 3.483, 7.864], [7.193, 0.804, 11.685], [0.684, 6.24, 8.052], [6.709, 8.67, 11.702], [0.181, 1.954, 5.83], [3.672, 9.9, 8.133], [10.41, 7.399, 10.397], [10.15, 7.222, 5.853], [4.775, 3.766, 9.784], [7.643, 7.976, 5.931], [10.354, 6.075, 9.445], [6.54, 6.491, 7.729], [8.519, 3.264, 5.561], [3.63, 9.603, 10.796], [1.736, 7.186, 12.28], [5.299, 6.483, 8.741], [2.772, 0.63, 7.532], [2.602, 7.278, 14.795], [7.095, 9.96, 10.785], [7.267, 3.893, 7.783], [9.726, 9.904, 9.002], [3.121, 4.063, 12.468], [4.418, 3.445, 8.232], [9.18, 8.419, 6.357], [9.658, 9.838, 5.682], [4.358, 3.107, 6.662], [4.987, 6.878, 5.65], [2.139, 1.494, 8.76], [0.304, 3.583, 11.438], [1.559, 10.446, 6.69], [2.588, 10.037, 13.314], [0.732, 6.16, 6.422], [6.57, 6.749, 6.14], [5.017, 7.882, 9.452], [3.713, 6.039, 6.313], [9.44, 8.628, 7.976], [3.912, 6.239, 7.917], [5.627, 2.52, 10.335], [4.522, 9.425, 9.472], [6.391, 6.147, 12.615], [8.556, 4.02, 8.738], [9.779, 0.637, 7.926], [4.719, 0.976, 12.355], [9.622, 3.455, 12.55], [2.232, 6.563, 5.92], [0.289, 2.285, 10.49], [5.524, 5.241, 9.788], [9.58, 6.318, 12.623], [8.273, 3.424, 10.175], [0.121, 7.473, 12.054], [7.074, 5.351, 5.49], [8.817, 5.601, 9.061], [6.472, 3.116, 12.707], [9.993, 3.36, 6.253], [0.36, 4.87, 10.437], [2.31, 1.178, 11.365], [3.708, 4.437, 5.965], [0.585, 10.17, 9.868], [3.584, 1.677, 6.573], [1.542, 3.788, 12.488], [7.146, 3.866, 6.159], [3.594, 3.918, 10.914], [3.586, 5.531, 13.055], [5.931, 10.217, 9.656], [3.036, 7.091, 13.25], [5.812, 2.971, 5.928], [0.708, 6.342, 17.693], [0.761, 6.81, 25.457], [7.764, 6.81, 25.45], [4.264, 0.191, 23.979], [6.013, 2.856, 25.08], [7.764, 0.193, 23.981], [6.014, 4.326, 23.687], [9.516, 6.855, 23.494], [9.513, 2.855, 25.086], [8.184, 8.637, 18.344], [4.447, 9.628, 20.139], [0.717, 3.008, 20.985], [9.817, 7.74, 17.475], [6.015, 6.854, 23.494], [9.514, 4.326, 23.696], [2.468, 0.257, 17.861], [2.548, 5.227, 19.674], [4.427, 0.398, 21.847], [0.577, 9.642, 20.281], [7.764, 5.441, 23.977], [7.76, 4.003, 25.507], [0.629, 0.449, 21.867], [0.764, 5.443, 23.982], [7.798, 4.395, 19.943], [5.424, 2.975, 15.91], [9.228, 8.689, 20.773], [9.766, 1.588, 17.56], [9.582, 1.966, 21.276], [2.265, 0.5, 15.933], [4.714, 6.116, 17.374], [2.51, 1.607, 23.497], [2.512, 9.579, 23.696], [7.834, 10.021, 19.749], [1.103, 7.786, 20.782], [9.886, 1.092, 15.557], [0.762, 0.193, 23.983], [6.015, 1.603, 23.497], [5.843, 6.853, 21.361], [2.51, 6.857, 23.499], [6.447, 3.413, 18.796], [4.264, 5.442, 23.978], [9.372, 5.739, 19.661], [4.265, 6.808, 25.452], [3.964, 7.885, 21.002], [9.513, 9.578, 23.691], [4.264, 4.001, 25.505], [9.642, 0.57, 19.763], [6.014, 9.575, 23.69], [5.977, 1.817, 21.396], [7.733, 0.47, 21.715], [7.757, 5.912, 21.759], [0.763, 1.561, 25.458], [6.2, 5.832, 19.647], [9.684, 6.814, 21.335], [2.513, 2.855, 25.083], [2.507, 10.486, 20.037], [7.762, 9.252, 25.507], [0.76, 9.253, 25.508], [0.73, 5.597, 21.924], [9.832, 3.449, 16.817], [2.515, 6.384, 21.283], [2.512, 8.106, 25.084], [4.264, 9.25, 25.506], [0.764, 4.003, 25.51], [2.621, 4.261, 17.001], [7.764, 1.56, 25.456], [4.348, 5.568, 21.882], [4.263, 1.559, 25.452], [2.514, 4.328, 23.694], [9.513, 1.606, 23.5], [6.014, 8.104, 25.08], [9.512, 8.104, 25.08], [7.905, 4.747, 14.432], [4.434, 2.909, 20.747], [6.487, 7.243, 17.896], [8.235, 6.637, 16.753], [0.8, 9.863, 14.532], [3.255, 2.545, 15.778], [9.305, 3.137, 14.703], [8.504, 9.82, 10.037], [7.676, 3.086, 21.459], [0.6, 4.282, 18.672], [6.296, 8.53, 20.222], [5.972, 0.584, 19.713], [5.704, 4.432, 14.238], [9.21, 3.055, 19.344], [3.863, 1.778, 17.871], [1.142, 1.811, 18.269], [4.348, 4.311, 18.746], [6.709, 8.047, 14.306], [2.524, 1.894, 21.296], [4.054, 9.382, 18.196], [7.973, 4.78, 11.827], [0.71, 9.399, 18.214], [8.57, 7.025, 14.529], [3.763, 3.207, 13.688], [2.671, 6.435, 16.755], [6.053, 1.707, 17.613], [7.936, 0.728, 17.913], [10.138, 8.284, 15.654], [10.232, 8.791, 12.894], [4.399, 7.915, 12.882]]}, "structure_after_r2SCAN": {"cell_angstrom": [10.5, 10.5, 31.0], "elements": "Si Si Si Si O Si O O O O O O O O Si O Si O O O O Si Si O Si O Si Si O Si O Si O O Si O O Si Si O Si O O O Si O Si O O O O O O O O Si O O O Si O O O O O O Si O O O Si O O O O Hf Hf Hf O O Hf O Hf O Hf O O Hf O O Hf Hf O O Hf Hf O O Hf Hf O O O O Hf O O Hf O Hf O O Hf O O O O O O O Hf O O O O Hf Hf O O O O O Hf Hf O O O O O O O O Hf Hf O O Sm O Sm Sm Sm O O Sm O O Sm O O O Sm O Sm O Sm O Sm O Sm Sm O O O O", "tags": "101101010100101010011001100100000010100100011100110111110010110101011110122222222111122111122121111111221112212121212212111211212211122212122222111111111111111111111111111111", "positions_angstrom": [[5.831, 7.892, 12.871], [0.029, 0.477, 6.481], [3.326, 0.152, 11.957], [1.317, 1.166, 10.105], [0.359, 4.674, 5.842], [5.899, 1.908, 11.954], [9.82, 3.483, 7.864], [7.143, 0.911, 11.644], [0.684, 6.24, 8.052], [6.668, 8.852, 11.824], [0.181, 1.954, 5.83], [3.672, 9.9, 8.133], [10.324, 7.51, 10.198], [10.15, 7.222, 5.853], [4.696, 3.857, 9.778], [7.643, 7.976, 5.931], [10.338, 6.098, 9.403], [6.54, 6.491, 7.729], [8.519, 3.264, 5.561], [3.66, 9.671, 10.714], [1.589, 7.366, 12.016], [5.299, 6.483, 8.741], [2.772, 0.63, 7.532], [2.252, 7.674, 14.558], [7.089, 10.045, 10.779], [7.267, 3.893, 7.783], [9.726, 9.904, 9.002], [3.059, 4.348, 12.288], [4.418, 3.445, 8.232], [9.18, 8.419, 6.357], [9.658, 9.838, 5.682], [4.358, 3.107, 6.662], [4.987, 6.878, 5.65], [2.139, 1.494, 8.76], [0.287, 3.662, 11.4], [1.559, 10.446, 6.69], [2.42, 9.94, 13.023], [0.732, 6.16, 6.422], [6.57, 6.749, 6.14], [5.04, 7.886, 9.459], [3.713, 6.039, 6.313], [9.44, 8.628, 7.976], [3.912, 6.239, 7.917], [5.454, 2.699, 10.594], [4.562, 9.438, 9.424], [6.227, 6.36, 12.52], [8.556, 4.02, 8.738], [9.779, 0.637, 7.926], [4.693, 0.918, 12.481], [9.57, 3.564, 12.447], [2.232, 6.563, 5.92], [0.29, 2.328, 10.498], [5.591, 5.249, 9.778], [9.488, 6.324, 12.299], [8.252, 3.349, 10.122], [-0.032, 7.551, 11.83], [7.074, 5.351, 5.49], [8.817, 5.601, 9.061], [6.558, 2.992, 12.963], [9.993, 3.36, 6.253], [0.414, 4.924, 10.377], [2.399, 1.303, 11.292], [3.708, 4.437, 5.965], [0.572, 10.215, 9.898], [3.584, 1.677, 6.573], [1.537, 3.846, 12.446], [7.146, 3.866, 6.159], [3.419, 4.274, 10.701], [3.313, 5.796, 13.031], [5.962, 10.241, 9.607], [2.811, 7.394, 13.07], [5.812, 2.971, 5.928], [0.555, 6.237, 17.251], [0.754, 6.898, 24.924], [7.757, 6.897, 24.917], [4.257, 0.279, 23.446], [6.006, 2.943, 24.547], [7.756, 0.28, 23.448], [6.006, 4.414, 23.154], [9.508, 6.942, 22.961], [9.505, 2.943, 24.553], [7.999, 8.621, 17.942], [4.489, 9.682, 19.736], [0.668, 3.089, 20.451], [9.556, 7.51, 17.266], [6.008, 6.941, 22.961], [9.507, 4.414, 23.163], [2.435, 0.274, 17.467], [2.621, 5.361, 19.04], [4.433, 0.475, 21.343], [0.568, 9.65, 19.795], [7.757, 5.528, 23.444], [7.752, 4.091, 24.974], [0.615, 0.512, 21.337], [0.757, 5.53, 23.449], [7.717, 4.41, 19.349], [5.143, 3.111, 15.796], [9.231, 8.698, 20.261], [9.65, 1.536, 17.142], [9.547, 2.019, 20.764], [2.389, 0.453, 15.54], [4.747, 5.938, 16.367], [2.503, 1.694, 22.964], [2.505, 9.667, 23.163], [7.819, 10.038, 19.327], [1.067, 7.788, 20.269], [9.812, 0.936, 15.21], [0.754, 0.281, 23.45], [6.008, 1.691, 22.964], [5.828, 6.836, 20.789], [2.502, 6.945, 22.966], [6.452, 3.215, 18.351], [4.256, 5.529, 23.445], [9.265, 5.84, 19.085], [4.258, 6.896, 24.92], [3.93, 7.848, 20.287], [9.505, 9.665, 23.158], [4.257, 4.088, 24.972], [9.625, 0.577, 19.258], [6.007, 9.663, 23.157], [6.012, 1.944, 20.884], [7.778, 0.569, 21.235], [7.718, 5.942, 21.205], [0.756, 1.648, 24.924], [6.099, 5.892, 18.993], [9.662, 6.82, 20.815], [2.506, 2.942, 24.55], [2.53, 10.407, 19.583], [7.755, 9.339, 24.974], [0.753, 9.34, 24.975], [0.713, 5.615, 21.376], [9.548, 3.339, 16.347], [2.51, 6.396, 20.715], [2.505, 8.193, 24.551], [4.257, 9.338, 24.974], [0.756, 4.091, 24.977], [2.392, 4.299, 16.474], [7.756, 1.648, 24.923], [4.313, 5.626, 21.379], [4.255, 1.646, 24.919], [2.506, 4.415, 23.161], [9.506, 1.694, 22.967], [6.007, 8.191, 24.547], [9.505, 8.192, 24.547], [7.791, 4.926, 14.156], [4.495, 3.051, 20.305], [6.185, 7.509, 17.126], [8.035, 6.534, 16.426], [0.688, 9.741, 14.412], [3.001, 2.6, 15.232], [8.672, 2.863, 14.302], [8.507, 9.836, 10.059], [7.671, 3.201, 20.966], [0.575, 4.199, 18.182], [6.307, 8.64, 19.999], [5.988, 0.625, 19.304], [5.552, 4.838, 14.368], [9.14, 3.041, 18.881], [3.657, 1.9, 17.677], [1.066, 1.772, 17.764], [4.397, 4.196, 18.051], [6.348, 8.066, 14.436], [2.539, 1.976, 20.715], [4.346, 9.579, 17.68], [7.78, 4.86, 11.668], [0.788, 9.375, 17.77], [8.464, 7.149, 14.192], [3.938, 3.466, 13.295], [2.512, 6.543, 16.428], [5.822, 1.37, 17.101], [7.86, 0.642, 17.448], [9.955, 8.176, 15.504], [9.953, 8.772, 12.734], [4.237, 8.113, 12.766]]}, "notes_on_the_results": {"known_limit": "Where our DFT code holds a lanthanide's 4f shell in the core, it uses pslibrary's PAW files with an added f projector. That projector was set by agreement with VASP, so a repeat in VASP isn't wholly independent. "}, "run_times": ["melt and quench of 2 cells with the learned potential PET-MAD, 64 runs (174 atoms): 2,109 to 6,602 s each on 4 vCPUs (AMD EPYC, Intel Xeon).", "r²SCAN relaxation in our DFT code, 126 runs (174 atoms): 210 to 1,578 s each on 16 vCPUs (AMD EPYC, Intel Xeon).", "HSE06 single point in our DFT code, 4 runs (174 atoms): 785 to 1,140 s each on 16 vCPUs (AMD EPYC, Intel Xeon)."]}